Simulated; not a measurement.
{"formula": "BaAg2SnTeSe3", "space_group": "P1", "property": "surface energy and band edges", "of": {"face": "(0 1 -1)", "terminations": ["half a plane of Se, with Ba at 0.78 Å beneath it as cut", "half a plane of Se, with Ag at 1.11 Å beneath it as cut"]}, "method": {"name": "r²SCAN+rVV10 on a slab", "program": "dft"}, "notes": ["The cut leaves half of one plane on each side, and a face that ends in a whole plane can have very different values.", "The cut breaks 4.8 Ag–Se (2.62 to 3.05 Å), 4.8 Ba–Se (3.42 to 3.45 Å), 2.4 Ba–Te (3.53 Å) and 1.2 Sn–Se (2.54 Å) bonds per nm², for the two new faces together.", "The slab's two sides differ, so its energy and stress are their means, and any pair of numbers is in the order of the terminations.", "The slab is bare and stoichiometric. A learned potential (PET-OMat) chose its cut.", "The values leave out spin–orbit coupling.", "The remaining notes are on the crystal's structure and ground state.", "r²SCAN+rVV10 puts Cu's and Ag's filled d levels too high, so such a compound's gap is typically 0.6 to 1.1 eV too narrow, and can close."], "caution": "Some of these results are doubtful; see the notes after them.", "structure": {"cell": {"a": 6.677, "b": 6.653, "c": 6.817, "alpha": 114.74, "beta": 111.59, "gamma": 101.14}, "sites": [["Ag", "1a", 0, 0, 0], ["Ag", "1a", 0.3322, 0.3687, -0.0003], ["Ba", "1a", 0.6723, 0.1804, 0.4763], ["Sn", "1a", 0.1966, 0.7089, 0.5165], ["Te", "1a", 0.8056, 0.3228, 0.0826], ["Se", "1a", 0.1681, 0.0848, 0.5194], ["Se", "1a", 0.2069, 0.7188, 0.8975], ["Se", "1a", 0.554, 0.6612, 0.4856]], "relaxed_in": "r²SCAN+rVV10", "starting_structure": "a calculated one from the Open Quantum Materials Database", "slab": {"atoms": 64, "thickness_A": 22.5, "surface_cell": {"a": 6.83, "b": 12.17, "gamma": 95.7}}}, "values": {"mean_surface_energy_J_per_m2": null, "ionisation_energy_eV": null, "electron_affinity_eV": null}, "ground_state": {"method": "r²SCAN+rVV10", "program": "dft", "energy_above_hull_meV_per_atom": 27, "magnetic_order": "none"}, "notes_on_the_results": {"notes": ["As cut, the slab seems to have an electric field inside, from a polar cut or from charge that passes between its sides, and it wasn't relaxed. Another termination of this face needn't have one. Such a field tilts a slab's levels, and makes its energy depend on its thickness. So its figures are unreliable, and none is given as a value."], "on_the_method": {"known_error": "None applies, since it gives no value."}}, "run_times": {"this_property": ["The learned potential PET-OMat, first guess at the structure, which DFT may not use (8 atoms): 8 s on 4 vCPUs (Intel Xeon).", "The learned potential PET-OMat, screening and relaxations of candidate slabs, 6 runs (at most 128 atoms): from 54 s (1 face) to 2.6 min (13 faces) on 16 vCPUs, summing to 8.0 min.", "r²SCAN+rVV10 single point, 27 runs: from 9 s (8 atoms, 128 k-points) to 5.5 min (64 atoms, 32 k-points, cell with vacuum) on 16 vCPUs, summing to 39 min.", "r²SCAN+rVV10 relaxation in a fixed cell, 4 runs (cell with vacuum): from 34 s (24 atoms, 9 k-points, 6 steps) to 14 min (64 atoms, 8 k-points, 12 steps) on 16 vCPUs, summing to 18 min.", "r²SCAN+rVV10 single point with band energies, 2 runs (cell with vacuum): 2.1 min (40 atoms, 16 k-points, bands at 20 k-points) and 5.1 min (64 atoms, 15 k-points, bands at 17 k-points) on 16 vCPUs (Intel Xeon).", "r²SCAN+rVV10 single point with band energies, 2 runs (8 atoms, bands at 1 k-point): 20 s (4×4×4 k-mesh) and 27 s (100 k-points) on 4 vCPUs (Intel Xeon).", "HSE06 single point with band energies (8 atoms, 4×4×4 k-mesh, bands at 2 k-points): 41 s on 16 vCPUs (AMD EPYC).", "HSE06 single point, 3 runs: from 27 s (8 atoms, 4×4×4 k-mesh) to 8.6 min (48 atoms, 6 k-points, cell with vacuum) on 16 vCPUs (AMD EPYC), summing to 10 min.", "Together these used 22 vCPU-hours.", "These runs were for 8 cuts of its faces together."]}}